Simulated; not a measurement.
{"formula": "LaAgSi2", "space_group": "P2_1/m", "property": "plasma frequency and Fermi velocity", "method": {"name": "r²SCAN", "program": "The DFT code and BoltzTraP2 26.3.1", "known_error": "In our tests on 28 metals, its plasma frequencies missed the measured ones by 13% in the median and were mostly too high, most of all in the magnets Fe and FeSn, at 1.7 and 2.6 times the measured."}, "notes": ["BoltzTraP2 interpolated the bands from 2552 irreducible k-points. The sums over the Fermi surface are at 300 K, without spin–orbit coupling. The plasma frequency is Drude's, unscreened. All electrons are taken to have one mean free path λ, which isn't calculated. Correlations that make electrons heavier are left out."], "values": {"plasma_frequency_eV": 2.79, "rms_fermi_velocity_1e5_m_per_s": 4.34, "resistivity_times_mean_free_path_1e-16_ohm_m2": 30.1, "lowest_plasma_frequency_eV": 1.88, "highest_plasma_frequency_eV": 3.8, "resistivity_times_mean_free_path_along_best_axis_1e-16_ohm_m2": 17.7, "resistivity_times_mean_free_path_along_worst_axis_1e-16_ohm_m2": 59.5}, "structure": {"cell": {"a": 4.583, "b": 4.032, "c": 9.179, "beta": 99.66}, "sites": [["La", "2e", 0.0589, 0.25, 0.1913], ["Ag", "2e", 0.4072, 0.25, 0.6505], ["Si", "2e", 0.4727, 0.25, 0.9302], ["Si", "2e", 0.8511, 0.25, 0.5162]], "relaxed_in": "r²SCAN", "starting_structure": "a calculated one from the Alexandria database"}, "ground_state": {"method": "r²SCAN", "program": "dft", "energy_above_hull_meV_per_atom": 77, "magnetic_order": "none"}, "notes_on_the_results": {"notes": ["The plasma frequency is 3.80 eV along b, 2.30 at 3° from the normal to the bc plane and 1.88 at 3° from c, with a root mean square of 2.79. On their own k-mesh, these sums have 0.33 states per eV and atom at the Fermi level.", "The resistivity times λ is 17.7 × 10⁻¹⁶ Ω m² along b, 38.0 normal to the bc plane and 59.5 along c, with a harmonic mean of 30.1.", "The remaining notes are on the crystal's structure and ground state.", "The crystal lies 77 meV per atom above another structure of this formula, one from the Materials Project in space group Cmcm."]}, "run_times": {"this_property": ["r²SCAN single point with band energies, 8 runs (8 atoms, 270 k-points): from 10 s (bands at 320 k-points) to 24 s (bands at 1,276 k-points) on 16 vCPUs (Intel Xeon), summing to 2.3 min.", "BoltzTraP2, band interpolation and Boltzmann transport, 4 runs (8 atoms, 4 bands): from 5 s (130 irreducible k-points) to 51 s (2,552 irreducible k-points) on 4 vCPUs (AMD EPYC), summing to 69 s.", "Together these used 42 vCPU-minutes."]}}